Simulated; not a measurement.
{"formula": "LuPu2O4", "space_group": "Fd-3m", "property": "Bader charges", "method": {"name": "r²SCAN+U (U = 1 eV on Pu), with Bader's analysis of the density", "program": "our DFT code", "known_error": "In our tests on over 100 crystals, our DFT code's and VASP's mean charges of an element differed by 0.01 e in the median, and by about 0.3 e at most, in perchlorates, where our DFT code's match a calculation with all the electrons."}, "notes": ["Sites are numbered by element in the order of the structure's list, and are given only where an element's atoms differ by 0.05 e or more.", "A range is over the atoms of one site, which the magnetic order or its distortion makes unlike.", "A Bader charge is not an oxidation state: in a salt it's usually smaller, and in an alloy it also counts how the atoms share the space.", "Our own script averages the atoms' charges, and gives any maximum of the density on a bond between two like atoms of a non-metal or metalloid to those atoms.", "Electrons between the atoms, as in an electride, count as an atom's unless the density has a maximum there.", "The values leave out spin–orbit coupling.", "The remaining notes are on the crystal's structure and ground state.", "The ground state's moments on plutonium are the spins alone, without the orbital moments that spin–orbit coupling brings. The real moments on plutonium, and their order, may be quite different, and in many such metals they vanish.", "An order of f orbitals can distort a crystal far more here than it really does.", "r²SCAN+U can choose the wrong magnetic order, or give one to a crystal that really has none."], "caution": "The crystal's structure or ground state is in some doubt; see the notes after the results.", "structure": {"origin_choice": 2, "cell": {"a": 9.782}, "sites": [["Lu", "8a", 0.125, 0.125, 0.125], ["Pu", "16d", 0.5, 0.5, 0.5], ["O", "32e", 0.2495, 0.2495, 0.2495]], "relaxed_in": "r²SCAN+U (U = 1 eV on Pu)", "starting_structure": "a calculated one from the Open Quantum Materials Database"}, "values": {"mean_charges_e": {"Lu": 2.11, "Pu": 1.78, "O": -1.42}, "charges_of_unlike_sites_e": {"Pu": {"from": 1.72, "to": 1.84}}, "mean_basin_volumes_Å3": {"Lu": 15.1, "Pu": 19.4, "O": 15.8}}, "ground_state": {"method": "r²SCAN+U", "program": "our DFT code", "energy_above_hull_meV_per_atom": 204, "magnetic_order": "ferromagnetic"}, "notes_on_the_results": {"notes": ["The remaining notes are on the crystal's structure and ground state.", "The lowest calculated mixture of competing phases rests on the fitted energy of Pu, with which that metal's compounds can be off by 1 eV for each of its atoms. Alloys and other metal-rich compounds of Pu are left out in r²SCAN+U, and one of them might lower the mixture.", "An order of the f orbitals strains the crystal by up to 1.3% and shifts atoms by up to 0.03 Å, which is averaged out in the structure that is given.", "The crystal comes out as a metal with its U, which suits insulators: a U favours moments, and an order of charges or orbitals that would open a gap can be missed.", "Spin–orbit coupling takes the ground state's density of states at the Fermi level from 0.05 to 0.09 per eV per atom."]}, "run_times": {"this_property": ["Our DFT code, r²SCAN+U single point with Bader charges (14 atoms, 384 k-points, spin-polarised): 3.5 min on 16 vCPUs (Intel Xeon)."]}}